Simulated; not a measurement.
{"formula": "TlAg(BF4)2", "space_group": "R-3", "property": "relaxed structure and formation energy", "method": {"name": "r²SCAN", "program": "our DFT code", "known_error": "On oxides and halides in our tests, it missed measured formation enthalpies by 0.07 eV per atom and volumes by 1% on average. Its competing phases and elements may have used any of our builds. Put on one zero, their energies agreed within 0.13 meV per atom in nine of ten, but about one magnetic run in fifty ended in another state."}, "notes": ["A learned potential took the relaxation's first steps, and DFT finished it. No distortion of lower symmetry was looked for, except any that an order of spins or orbitals brings, so the crystal may be unstable against one.", "The values with spin–orbit coupling rest on a further run, with no atom moved. All the others leave it out. In our tests on six compounds, our DFT code and VASP differed by 0.01 eV per atom on average in the coupling's effect on the formation energy.", "The hull is built from a list of measured and predicted phases of these elements, in the same method. Most of those were relaxed by a learned potential and then loosely by DFT, which in a few left the potential's cell as it was.", "In our tests the cohesive energies of 22 transition metals missed by 0.4 eV per atom on average, and a compound carries its elements' errors in proportion.", "Without spin–orbit coupling, which lowers free atoms of Tl, Pb, Bi and Po, the cohesive energy is too high.", "A label such as F1 counts that element's sites, in the structure's order.", "Our list of phases has no other structure of this formula, so none was compared.", "r²SCAN puts Cu's and Ag's filled d levels too high, so such a compound's gap is typically 1 to 2 eV too narrow, and can close.", "With spin–orbit coupling a gap in r²SCAN is usually too narrow, so it needn't be nearer the real one than the gap without."], "values": {"formation_energy_eV_per_atom": -2.662, "energy_above_hull_meV_per_atom": 13, "cohesive_energy_eV_per_atom": 4.69, "band_gap_eV": 4.24, "gap_is_direct": false, "least_direct_gap_eV": 4.27, "density_g_per_cm3": 4.66, "volume_Å3_per_atom": 14.43, "magnetic_order": "none", "formation_energy_with_spin_orbit_eV_per_atom": -2.643, "band_gap_with_spin_orbit_eV": 4.07, "least_direct_gap_with_spin_orbit_eV": 4.09, "dimensions_of_bonding": 3, "is_polar": false, "nearest_neighbours_Å": {"B–F": 1.4, "Ag–F": 2.49, "Tl–F": 2.99}, "neighbours": {"Tl": "12 F (6 at 2.99 and 6 at 3.01 Å) [distorted TlF₁₂ cuboctahedron]", "Ag": "6 F at 2.49 Å [AgF₆ octahedron]", "B": "4 F (3 at 1.40 and 1 at 1.41 Å)", "F1": "1 B at 1.41 Å and 3 Tl at 2.99 Å", "F2": "1 B at 1.40 Å, 1 Ag at 2.49 Å (B–F–Ag 125°) and 1 Tl at 3.01 Å"}, "lowest_mixture_of_other_formulas": [{"formula": "AgBF4", "space_group": "Pnma", "share_of_atoms": 0.5, "formation_energy_eV_per_atom": -2.519, "structure_is_from": "the Materials Project"}, {"formula": "TlBF4", "space_group": "Pnma", "share_of_atoms": 0.5, "formation_energy_eV_per_atom": -2.831, "structure_is_from": "the Materials Project"}], "energy_above_that_mixture_meV_per_atom": 13}, "structure": {"cell": {"a": 5.096, "c": 23.097}, "sites": [["Tl", "3a", 0, 0, 0], ["Ag", "3b", 0, 0, 0.5], ["B", "6c", 0, 0, 0.2486], ["F", "6c", 0, 0, 0.3096], ["F", "18f", 0.0345, 0.2757, 0.7711]], "relaxed_in": "r²SCAN", "before_relaxation": {"source": "a calculated one from the Alexandria database", "space_group": "R-3", "cell": {"a": 5.25, "c": 23.51}, "sites": [["Tl", "3a", 0, 0, 0], ["Ag", "3b", 0, 0, 0.5], ["B", "6c", 0, 0, 0.2492], ["F", "6c", 0, 0, 0.3098], ["F", "18f", 0.0234, 0.2666, 0.7703]]}}, "repeats": [{"of": "relaxation and ground state", "report": ["VASP relaxed TlAg(BF₄)₂ again in r²SCAN, from our DFT code's structure but with its own starting spins, with VASP's own PAW files and energies of the elements. Our DFT code's values are in brackets.", "It has space group R-3, with a = 5.093 Å (5.096 Å), c = 23.088 Å (23.097 Å), and no atom shifted by more than 0.004 Å within the cell.", "Formation energy: −2.657 eV per atom (−2.662).", "Volume: 14.41 Å³ per atom (14.43).", "Gap: 4.24 eV (4.24)."], "run_times": {"this_calculation": ["The learned potential PET-OMat, finite-difference Hessian to precondition DFT's relaxation, 2 runs (12 atoms): 9 s each on 4 vCPUs (Intel Xeon)."]}}], "notes_on_the_results": {"notes": ["Through its 12 F, Tl shares edges with 6 Tl and 6 B, and corners with 6 Ag. Through its 6 F, Ag shares corners with 6 Tl and 6 B. Through its 4 F, B shares edges with 3 Tl, and corners with 3 Ag.", "The formation energy is relative to hcp Tl, fcc Ag, α-rhombohedral B and F₂ molecules.", "No moments survive from a start with parallel spins.", "The band gap is indirect, from the zone-boundary point k = (0, 0.5, 1) to the zone-boundary point k = (0, 0, 1.5). The least direct gap lies at the zone-boundary point k = (0, 0, 1.5). Here k is in the reciprocal axes of the conventional cell."]}, "run_times": {"relaxation_and_ground_state": ["The learned potential PET-MAD, first guess at the structure, which DFT may not use (12 atoms): 11 s on 4 vCPUs (Intel Xeon).", "Our DFT code, r²SCAN single point, 2 runs (12 atoms): 8 s (32 k-points) and 9 s (64 k-points, spin-polarised) on 4 vCPUs (Intel Xeon).", "Our DFT code, r²SCAN relaxation (12 atoms, 64 k-points, 8 steps): 15 s on 4 vCPUs (Intel Xeon).", "Our DFT code, r²SCAN relaxation (12 atoms, 256 k-points, 2 steps): 6 s on 16 vCPUs (AMD EPYC).", "Our DFT code, r²SCAN single point with band energies, 3 runs (12 atoms, 64 k-points): from 11 s (bands at 13 k-points) to 18 s (bands at 68 k-points) on 4 vCPUs (Intel Xeon), summing to 41 s.", "Our DFT code, r²SCAN+SOC single point with band energies, 2 runs (12 atoms, 32 k-points): 7 s (with a search for the band edges over many further k-points) and 14 s (bands at 10 k-points) on 16 vCPUs (Intel Xeon).", "Together these used 13 vCPU-minutes."]}}